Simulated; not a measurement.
{"material": "amorphous Sc₄₉Zr₃₀Hf₂₁ oxide", "nominal_atomic_percent": {"Hf": 7.62, "O": 63.7, "Sc": 17.79, "Zr": 10.89}, "how_its_cells_were_made": "The learned potential PET-MAD-S 1.6 cooled 6 melts of about 101 atoms (starting temperature 3800 to 4400 K) at 83 to 860 K/ps, with its pressure corrected to DFT's, to 45% of their starting temperature, and then to 300 K in a few ps. VASP, in r²SCAN+rVV10 without spin, then relaxed each glass's atoms and volume at 0 K. Springs kept the hot anions from pairing. So fast a quench leaves more disorder than a real glass has, and the composition may really crystallise or unmix.", "cell": "Number 4 of 6. One cell's values scatter about the glass's.", "atoms_in_the_cell": {"Hf": 8, "O": 65, "Sc": 18, "Zr": 11}, "structure": {"method": "A learned potential's quench, last relaxed in r²SCAN+rVV10 by our DFT code.", "cubic_cell_side_angstrom": 10.778, "positions_angstrom": {"Hf": [[3.63, 1.37, 6.72], [0.51, 8.28, 7.3], [6.16, 10.06, 6.65], [10.4, 1.27, 6.51], [6.55, 2.91, 5.46], [6.76, 6.18, 7.37], [6.92, 9.53, 9.7], [9.32, 2.54, 3.75]], "O": [[1.84, 1.24, 5.78], [2.89, 5.16, 9.83], [5.43, 6.4, 3.56], [10.65, 6.91, 5.86], [4.02, 2.88, 0.82], [5.76, 4.7, 6.23], [4.51, 8.98, 3.58], [2.99, 0.69, 3.01], [1.65, 6.5, 0.97], [10.65, 10.15, 7.49], [3.99, 7.57, 9.2], [7.39, 9.57, 5.19], [3.57, 8.75, 0.96], [7.36, 6.12, 0.44], [7.87, 6.73, 5.76], [7.64, 10.29, 7.93], [6.18, 2.46, 9.62], [1.91, 8.28, 3.34], [9.2, 4.28, 2.7], [10.77, 7.31, 9.01], [5.71, 3.78, 3.57], [8.18, 4.03, 4.98], [2.68, 3.33, 2.8], [3.21, 0.48, 8.49], [4.1, 10.18, 6.04], [8.66, 8.79, 10.55], [9.61, 9.34, 2.37], [8.35, 5.44, 8.35], [4.3, 2.42, 5.02], [3.65, 6.81, 5.55], [5.79, 0.91, 2.29], [4.72, 5.82, 1.19], [9.55, 4.85, 10.58], [5.2, 9.51, 8.38], [5.71, 7.91, 6.48], [8.69, 2.8, 9.4], [2.64, 0.69, 10.78], [10.59, 3.02, 5.31], [0.65, 4.34, 8.32], [1.95, 8.67, 5.9], [9.89, 7.02, 1.05], [0.18, 6.02, 3.46], [6.98, 9.14, 2.75], [2.31, 4.56, 5.61], [5.84, 5.21, 9.01], [8.55, 1.96, 6.77], [3.57, 2.95, 8.02], [2.04, 9.03, 8.71], [5.35, 0.09, 10.61], [9.85, 0.47, 4.69], [5.87, 1.37, 6.85], [7.47, 1.59, 4.26], [6.99, 3.57, 1.11], [8.64, 1.11, 2.05], [1.1, 3.75, 0.68], [7.99, 6.63, 3.21], [0.38, 2.16, 2.96], [0.58, 9.56, 0.2], [0.1, 1.33, 0.05], [7.13, 7.59, 8.9], [6.13, 8.45, 0.5], [2.14, 6.72, 7.61], [2.88, 5.74, 3.22], [7.98, 0.43, 10.3], [0.5, 1.74, 8.31]], "Sc": [[5.48, 6.72, 10.3], [9.6, 10.61, 0.66], [3.77, 7.38, 2.51], [1.64, 2.84, 4.52], [6.62, 5.18, 2.31], [7.58, 1.49, 8.41], [6.92, 1.6, 0.78], [1.64, 1.81, 1.47], [5.2, 9.81, 1.81], [3.8, 9.65, 9.91], [4.32, 5.06, 4.72], [2.04, 7.04, 9.75], [6.56, 7.79, 4.44], [2.87, 9.88, 4.31], [0.59, 8.3, 1.71], [10.61, 3.17, 9.71], [4.19, 1.91, 9.81], [8.05, 7.93, 1.57]], "Zr": [[7.39, 4.22, 9.99], [1.2, 0.16, 9.36], [10.58, 5.17, 1.54], [2.99, 4.72, 1.13], [9.2, 5.74, 4.63], [3.7, 8.17, 7.12], [9.03, 6.8, 9.78], [8.32, 10.5, 3.64], [1.69, 6.69, 4.79], [4.41, 2.21, 2.91], [2.4, 4.64, 7.8]]}}, "density": {"method": "The volume that VASP's r²SCAN+rVV10 gave after the learned potential's quench.", "known_error": "It was 4% from the measured density (root mean square) in 45 oxide glasses and dense films.", "g_per_cm3": 5.68}, "thermal_conductivity": {"method": "Calculated by the harmonic theory of Allen and Feldman, in r²SCAN+rVV10 without spin, by our plane-wave PAW DFT code. That relaxed the cell's atoms again at its volume, to 0.003 eV/Å, and found its force constants by perturbation theory, at 500 eV and Γ. They were interpolated to 4×4×4 wavevectors, with the long-ranged forces of the Born charges. A mode's diffusivity sums its couplings to the others by the heat flux, and we gave that sum's delta function a Gaussian's standard deviation of 1.1 meV, which is four spacings of the lower half of the modes. The modes have Bose–Einstein statistics, and the structure is frozen at every temperature. Anharmonicity, the long free paths of sound waves, any electrons' heat and a film's interfaces are left out.", "known_error": "It usually reads low, and it failed its check on films. For about 55 bulk oxide glasses at room temperature, it gave a median 0.8 of the measured value, and 0.65 to 1.1 for eight in ten. About a quarter of those were measured as diffusivities, which we multiplied by our own heat capacities. For 19 oxide and nitride films the median was 0.8 too, but that range was 0.5 to 1.6, and it predicted the changes between one laboratory's films no better than assuming none. In–Zn and In–Ga–Zn oxides read 0.45 to 0.75, and no oxide of Hf or Zr could be checked. Other temperatures are nearly unchecked, and the cold values can be much lower still, as Si₃N₄'s was at 100 K.", "cautions": ["Some of these results are doubtful; see the notes after them."], "at_300_k_w_per_m_k": 1.04, "along_x_y_and_z_at_300_k_w_per_m_k": [0.999, 1.09, 1.04], "by_temperature_w_per_m_k": {"100 K": 0.465, "150 K": 0.686, "200 K": 0.848, "250 K": 0.962, "300 K": 1.04, "400 K": 1.14, "500 K": 1.19, "600 K": 1.22}, "notes_on_the_results": {"cautions": ["In this cell, some interpolated modes away from Γ are imaginary, and are left out."]}}, "dielectric_response": {"method": "Perturbation theory in r²SCAN+rVV10 by our DFT code, on a shifted 2×2×2 mesh, with the ions' part from the harmonic modes at Γ. One soft mode can dominate that part in a cell.", "known_error": "These weren't themselves checked against measurements. In 356 oxide cells both constants were a median 2% above those of a method in VASP, whose static constant erred by about 25% against measured oxides. That one was 1.6 to 1.8 times too high for five of nine films with much La or Zr, and only 0.4 to 0.6 of the four highest measured constants, those of Nb₂O₅, SrTa₂O₆, LaLuO₃ and a bismuth borate.", "electronic_dielectric_constant": 4.48, "static_dielectric_constant": 23.6, "mean_born_charges_e": {"Hf": 5.08, "O": -2.51, "Sc": 3.76, "Zr": 4.99}}, "notes_on_the_results": {"remarks": ["1 of the 6 melts showed Bragg peaks at first, and ended amorphous only when cooled again, faster."]}, "run_times": ["r²SCAN+rVV10 relaxation, perturbation theory with a field and Allen–Feldman sums in our DFT code (102 atoms): 646 s on 16 vCPUs (AMD EPYC)."]}